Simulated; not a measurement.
{"series": "Core levels of the products of the adsorption of the hydrides of Si, P, S and Cl on bare MgO(100)", "what_changes": "the element", "about": "These values are gathered from the members' own records, and the series may have further members that aren't given here. A pair of members is compared in the methods that have both. The methods disagree on it if two put it in opposite orders, each by more than any stated margin, and it's otherwise too close to tell if one is within that margin. Signs are counted likewise. A percentage is null where the mean size is within the margin. Agreement between methods doesn't show that they're right.", "quantities": [{"quantity": "shift of the named atom's line from the free molecule's, in eV", "methods_and_checks": ["Plane-wave PAW DFT in VASP 6.6.1, as the difference of total energies with and without a core hole, corrected on a surface for the hole's periodic images. Each functional takes the same structure, which r²SCAN+rVV10 in our DFT code relaxed, mostly from a learned potential's proposal. Each element's binding energies are tied to one measured line, so the functionals' agreement on their size shows little, and it's their changes between members that test them. The runs have a frozen core, and on our test molecules r²SCAN's 2p shifts of Al, Si, P and S were on average 6 to 7% larger than all-electron PySCF's, by up to 0.6 eV, and some metals' were off by as large a share or more. A small shift whose initial- and final-state parts nearly cancel can be off by a larger one. A member with unlike atoms of an element gives the sort that its note names. Unless the quantity names an element, that atom can be of another element from one member to the next, as the one that binds comes first. Outside metals each face has its own zero, its vacuum level, so a change of binding energy between faces includes that of their potentials, and spectra wouldn't show it as it stands. Members can differ in their site and coverage, and their own records have the known errors."], "members": [{"member": "H2S", "note": "2p3/2 of S in SH, bonded to H, and to Mg of the surface; counted from free H2S's S bonded to 2 H; its sort is unchecked against measurements", "r²SCAN": -4.6, "HSE06": -4.67, "PBEsol": -4.48}, {"member": "HCl", "note": "2p3/2 of Cl, bonded to Mg of the surface; counted from free HCl's Cl bonded to H; its sort is unchecked against measurements", "r²SCAN": -5.34, "HSE06": -5.43, "PBEsol": -5.23}], "agreement": {"margin": 0.1, "all methods": {"on_each_member's_sign": {"agree": 2, "disagree": 0}, "on_each_pair's_order": {"agree": 1, "disagree": 0}}, "HSE06 against r²SCAN": {"on_each_member's_sign": {"agree": 2, "disagree": 0}, "on_each_pair's_order": {"agree": 1, "disagree": 0}, "mean_difference": -0.08, "mean_absolute_difference_as_percent_of_the_mean_size": 1.6, "mean_absolute_difference_in_changes_between_members_as_percent_of_their_mean_size": 2.7}, "PBEsol against r²SCAN": {"on_each_member's_sign": {"agree": 2, "disagree": 0}, "on_each_pair's_order": {"agree": 1, "disagree": 0}, "mean_difference": 0.115, "mean_absolute_difference_as_percent_of_the_mean_size": 2.3, "mean_absolute_difference_in_changes_between_members_as_percent_of_their_mean_size": 1.4}}}, {"quantity": "shift from the substrate's own line, of a surface atom that the species has changed, in eV", "methods_and_checks": ["Plane-wave PAW DFT in VASP 6.6.1, as the difference of total energies with and without a core hole, corrected on a surface for the hole's periodic images. Each functional takes the same structure, which r²SCAN+rVV10 in our DFT code relaxed, mostly from a learned potential's proposal. Each element's binding energies are tied to one measured line, so the functionals' agreement on their size shows little, and it's their changes between members that test them. The runs have a frozen core, and on our test molecules r²SCAN's 2p shifts of Al, Si, P and S were on average 6 to 7% larger than all-electron PySCF's, by up to 0.6 eV, and some metals' were off by as large a share or more. A small shift whose initial- and final-state parts nearly cancel can be off by a larger one. A member with unlike atoms of an element gives the sort that its note names. Unless the quantity names an element, that atom can be of another element from one member to the next, as the one that binds comes first. Outside metals each face has its own zero, its vacuum level, so a change of binding energy between faces includes that of their potentials, and spectra wouldn't show it as it stands. Members can differ in their site and coverage, and their own records have the known errors."], "members": [{"member": "H2S", "note": "2p3/2 of surface Mg bonded to 5 O, and to S of the species; its sort is unchecked against measurements", "r²SCAN": 0.55, "HSE06": 0.58, "PBEsol": 0.54}, {"member": "HCl", "note": "2p3/2 of surface Mg bonded to 5 O, and to Cl of the species; its sort is unchecked against measurements", "r²SCAN": 0.71, "HSE06": 0.75, "PBEsol": 0.69}], "agreement": {"margin": 0.1, "all methods": {"on_each_member's_sign": {"agree": 2, "disagree": 0}, "on_each_pair's_order": {"agree": 1, "disagree": 0}}, "HSE06 against r²SCAN": {"on_each_member's_sign": {"agree": 2, "disagree": 0}, "on_each_pair's_order": {"agree": 1, "disagree": 0}, "mean_difference": 0.035, "mean_absolute_difference_as_percent_of_the_mean_size": 5.6, "mean_absolute_difference_in_changes_between_members_as_percent_of_their_mean_size": 6.3}, "PBEsol against r²SCAN": {"on_each_member's_sign": {"agree": 2, "disagree": 0}, "on_each_pair's_order": {"agree": 1, "disagree": 0}, "mean_difference": -0.015, "mean_absolute_difference_as_percent_of_the_mean_size": 2.4, "mean_absolute_difference_in_changes_between_members_as_percent_of_their_mean_size": 6.3}}}]}